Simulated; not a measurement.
{"step": "CH3C(CH3)N* → CH3C(CH2)N* + H*", "face": "θ-CuAl₂(101)", "about": "Part of a network of reactions for the thermal atomic layer deposition of CuAl2 on itself. The slab was cut from the crystal at rev-vdW-DF2's lattice (a = 6.044, c = 4.870 Å), and is 6.3 Å thick, with its lowest 42% of atoms held and Al and Cu outermost. In rev-vdW-DF2 its surface energy is 20% above that of the lowest face that was tried, (001), at chemical potentials midway between those of the film's equilibria with its two neighbouring solids. In rev-vdW-DF2's tests of this slab with Cl, CO and an adatom, a finer k-mesh than the energies' moved an energy of adsorption by up to 0.03 eV (2.5%), a wider cell (where the site was the same) by 0.01 eV (1.1%), and more held layers by 0.11 eV (10.4%), where the percentages are of those energies' mean size. By rev-vdW-DF2's static energies this ending would take up more Al even at the film's Al-poor limit, so a lone fragment here binds to a face that would probably be partly covered. The film is taken to be this form of the crystal, though it may grow in another, or be amorphous.", "method": "Plane-wave PAW DFT in our DFT code. rev-vdW-DF2 made the structures and vibrations, from starts that learned potentials proposed, and r²SCAN+rVV10, optB88-vdW and RPBE are single points on those structures. optB88-vdW is close kin to rev-vdW-DF2, so their agreement shows little, and RPBE has no dispersion, so it binds large fragments too weakly. A star marks what is adsorbed. Each fragment is alone in its cell on a clean face, where a film that grows is crowded and rough. Energies are electronic, with no zero-point energy unless they say so. The slab is Al48Cu24, with its lowest 30 atoms held, in a cell of 1.41 nm² by 22.5 Å, with a dipole correction. Its k-mesh is 2×2 shifted for structures and 3×3 shifted for energies, which are extrapolated from a Gaussian smearing of 0.2 eV. Each energy had a search for lower electronic states. rev-vdW-DF2's also tested for a magnet, and the other methods have spin only where it found one. Wavenumbers are with the slab held still, so by the reduced mass the stretch of a bond to one of its atoms is too low, by up to about half where that atom is much the lighter. Reactants and products are each at their lowest found, and apart, from runs that aren't among those timed here. Atoms count as bonded within 1.22 times the sum of their covalent radii plus 0.1 Å, and hollows of different stacking aren't told apart.", "search": "The learned potential PET-MAD began 18 scans and 40 guesses with the bonds half made, and refined the lowest, which it also tried at 24 other places. Another learned potential climbed from 32 copies of the lowest tops. DFT tried 4 of the lowest paths, and a lower one may exist. Moves between sites and conformers are taken to be faster than the step. One calculator jumped between all these structures, which is the likely cause of any warning on its trajectory's energy.", "known_errors": ["Against 15 barriers of small molecules on Ru, Rh, Ir and NiAl, derived from measurements (three are those of functionals that match molecular beams, one of them RPBE), the mean absolute error was 0.41 eV (46% of the mean size) in rev-vdW-DF2, 0.50 (55%) in r²SCAN+rVV10, 0.35 (39%) in optB88-vdW and 0.16 (18%) in RPBE. On average rev-vdW-DF2 put the 7 from the gas 0.56 eV (77%) too low, the 5 splittings on the surface 0.29 eV (31%) too low and the 3 recombinations 0.28 eV (22%) too high. In rev-vdW-DF2, 29 differences between them of over 0.2 eV (0.87 on average) were 58% off, and 86% had the right sign. So rev-vdW-DF2 missed our pass mark (0.2 eV and 25%, with differences under 50% off and 85% right in sign). RPBE met it. Trends between faces are barely tested. No measured case had a halogen, a precursor or a large ligand, or was on Mo or a silicide.", "A random 162 steps were searched again on PET-MAD alone, about three times as hard and from another seed. In rev-vdW-DF2 its top was over 0.1 eV lower (about 14% of a typical barrier) in 24, and that much higher in 11. Only 10 of the lower ones were converged saddles that lead to the products, and those were at most 0.5 eV lower.", "As a test of the program alone, VASP made r²SCAN+rVV10 single points on the same structures for 1099 steps of smaller fragments without spin. Its barriers differed from our DFT code's by a mean 0.004 eV (0.6% of their mean size), and by at most 0.03."], "outcome": "The top is a saddle that was converged on DFT's forces, with a negative curvature along its mode. DFT relaxations from its two sides gave the structures before and after it. Those could stop at 0.05 eV/Å, so either may be a shelf and no true minimum.", "top_above_the_reactants_eV": {"rev-vdW-DF2": 0.95, "r²SCAN+rVV10": 1.1, "optB88-vdW": 0.93, "RPBE": 1.21, "range": "0.28 eV, 27% of their mean size (0.17 eV without RPBE)"}, "reaction_energy_eV": {"rev-vdW-DF2": 0.32, "r²SCAN+rVV10": 0.21, "optB88-vdW": 0.34, "RPBE": 0.67, "range": "0.46 eV, 119% of their mean size (0.13 eV without RPBE)", "signs": "agree"}, "rates": {"about": "By transition-state theory, at kT/h over the highest in free energy of the top and the two sides, with no tunnelling, diffusion or count of equivalent paths. Where two fragments meet, a constant is per site, and is to be multiplied by both coverages. The adsorbate's atoms vibrate harmonically on a rigid slab, with imaginary modes and those under 50 cm⁻¹ raised to that, which understates the entropy of what is loosely bound.", "°C": [200, 300, 400], "forward": {"rev-vdW-DF2_zero_point_change_to_the_top_eV": -0.19, "rev-vdW-DF2_prefactor_over_the_top_at_300_°C_per_s": "7.2e+11", "log10_rate_constant_per_s": {"rev-vdW-DF2": [3.7, 5.1, 6.2], "r²SCAN+rVV10": [2.1, 3.8, 5.0], "optB88-vdW": [3.9, 5.3, 6.3], "RPBE": [0.9, 2.8, 4.2], "range": [3.0, 2.5, 2.1], "range_without_RPBE": [1.8, 1.5, 1.3]}}, "backward": {"rev-vdW-DF2_zero_point_change_to_the_top_eV": -0.05, "rev-vdW-DF2_prefactor_over_the_top_at_300_°C_per_s": "2.1e+13", "log10_rate_constant_per_s": {"rev-vdW-DF2": [6.9, 8.1, 8.9], "r²SCAN+rVV10": [4.2, 5.8, 7.0], "optB88-vdW": [7.4, 8.5, 9.3], "RPBE": [8.0, 9.0, 9.7], "range": [3.8, 3.2, 2.7], "range_without_RPBE": [3.2, 2.7, 2.3]}}}, "in_rev-vdW-DF2": {"apart": {"CH3C(CH3)N*": "N to 1 Al and 1 Cu", "CH3C(CH2)N*": "C to 1 Al; N to 2 Al and 1 Cu", "H*": "H to 1 Al and 1 Cu"}, "along_the_path": {"before": {"eV_against_the_top_on_the_structures_mesh": -0.93, "parting_C1–H2_Å": 1.11, "bonded": "N to 2 Al"}, "top": {"eV_against_the_top_on_the_structures_mesh": 0.0, "parting_C1–H2_Å": 1.73, "bonded": "H to 1 Al; N to 2 Al and 1 Cu"}, "after": {"eV_against_the_top_on_the_structures_mesh": -0.61, "parting_C1–H2_Å": 4.53, "bonded": "H to 1 Al and 1 Cu; N to 2 Al and 1 Cu"}}, "at_the_top": {"bonds_to_the_slab_Å": {"H2–Al(s)": [1.75], "N10–Al(s)": [1.92, 1.95], "N10–Cu(s)": [2.18]}, "own_bonds_Å": {"C1–C5": 1.38, "C5–C6": 1.5, "C5–N10": 1.38}, "bader_charge_e": -1.73, "bader_charges_e": {"C1": -0.07, "C5": 0.43, "C6": 0.01, "N10": -1.74}, "work_function_eV": {"clean": 4.6, "with_it": 4.28}, "d_band_centre_of_the_bonded_atoms_when_clean_eV": -3.3, "largest_move_of_a_slab_atom_Å": 0.53, "wavenumbers_cm-1": "724i 72 92 137 189 240 263 340 465 497 612 637 709 858 882 976 1006 1022 1060 1288 1346 1364 1419 1428 1511 2903 2959 3025 3034 3127", "structure_Å": "C1 0.00 0.00 2.57; H2 0.03 -1.37 1.52; H3 0.07 -0.47 3.56; H4 0.95 0.31 2.12; C5 -1.19 0.58 2.16; C6 -2.46 0.38 2.93; H7 -3.01 1.33 3.01; H8 -3.12 -0.33 2.40; H9 -2.27 -0.01 3.94; N10 -1.28 1.14 0.90; Al(s) -0.09 -2.19 -0.02; Al(s) 0.15 1.34 -0.41; Cu(s) -1.85 -0.45 -0.47; Al(s) -2.68 2.09 -0.01"}}, "run_times": ["a search for a fragment's poses with the learned potential PET-MAD (82 atoms): 804 s on 16 vCPUs (Intel Xeon).", "a search for a step's saddles with the learned potential PET-MAD (82 atoms): 1,104 s on 16 vCPUs (AMD EPYC).", "rev-vdW-DF2 search for a saddle and its ends in our DFT code, with the learned potential PET-MAD choosing the steps, 2 runs (82 atoms): 567 to 777 s each on 16 vCPUs (AMD EPYC).", "rev-vdW-DF2 relaxation of a slab in our DFT code (72 atoms): 53 s on 16 vCPUs (Intel Xeon).", "rev-vdW-DF2 single point on a slab in our DFT code, with a search for lower electronic states, 3 runs (72 to 82 atoms): 18 to 460 s each on 16 vCPUs (AMD EPYC, Intel Xeon).", "r²SCAN+rVV10 single point on a slab in our DFT code, with a search for lower electronic states, 2 runs (72 to 82 atoms): 152 to 161 s each on 16 vCPUs (AMD EPYC, Intel Xeon).", "optB88-vdW single point on a slab in our DFT code, with a search for lower electronic states, 2 runs (72 to 82 atoms): 28 to 157 s each on 16 vCPUs (AMD EPYC, Intel Xeon).", "RPBE single point on a slab in our DFT code, with a search for lower electronic states, 2 runs (72 to 82 atoms): 21 to 38 s each on 16 vCPUs (AMD EPYC).", "searches for saddles and their ends with a learned potential, and not DFT (82 atoms): 20 s on one shared H100.", "rev-vdW-DF2 force constants of an adsorbate by finite differences in our DFT code, 2 runs (82 atoms): 367 to 504 s each on 16 vCPUs (AMD EPYC, Intel Xeon)."]}